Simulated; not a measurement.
{"formula": "Na3RuO4", "space_group": "C2/m", "property": "Bader charges", "method": {"name": "r²SCAN, with Bader's analysis of the density", "program": "our DFT code", "known_error": "In our tests on over 100 crystals, our DFT code's and VASP's mean charges of an element differed by 0.01 e in the median, and by about 0.3 e at most, in perchlorates, where our DFT code's match a calculation with all the electrons."}, "notes": ["A Bader charge is not an oxidation state: in a salt it's usually smaller, and in an alloy it also counts how the atoms share the space.", "Our own script averages the atoms' charges, and gives any maximum of the density on a bond between two like atoms of a non-metal or metalloid to those atoms.", "The remaining notes are on the crystal's structure and ground state.", "r²SCAN can choose the wrong magnetic order, or give one to a crystal that really has none."], "caution": "The crystal's structure or ground state is in some doubt; see the notes after the results.", "values": {"mean_charges_e": {"Na": 0.87, "Ru": 2.03, "O": -1.16}, "mean_basin_volumes_Å3": {"Na": 7.9, "Ru": 10.3, "O": 14.8}}, "structure": {"cell": {"a": 10.983, "b": 12.753, "c": 5.664, "beta": 109.78}, "sites": [["Na", "2a", 0, 0, 0], ["Na", "2b", 0, 0.5, 0], ["Na", "4f", 0.25, 0.25, 0.5], ["Na", "4g", 0, 0.242, 0], ["Na", "4h", 0, 0.1242, 0.5], ["Na", "8j", 0.2454, 0.3748, 0.0179], ["Ru", "4h", 0, 0.3724, 0.5], ["Ru", "4i", 0.245, 0, 0.4754], ["O", "4i", 0.155, 0, 0.7027], ["O", "4i", 0.3876, 0, 0.2995], ["O", "8j", 0.1021, 0.2728, 0.7234], ["O", "8j", 0.1216, 0.3887, 0.3117], ["O", "8j", 0.1456, 0.1075, 0.2689]], "relaxed_in": "r²SCAN", "starting_structure": "a calculated one from the Materials Project"}, "ground_state": {"method": "r²SCAN", "program": "our DFT code", "energy_above_hull_meV_per_atom": 0, "magnetic_order": "antiferromagnetic"}, "notes_on_the_results": {"notes": ["The remaining notes are on the crystal's structure and ground state.", "Without a U, the gap in r²SCAN of a compound with moments on an open d shell can be several times too narrow.", "The ground state leaves out spin–orbit coupling, which is strong on Ru, and can change or remove the moments, and with them the order and any gap."]}, "run_times": {"this_property": ["Our DFT code, r²SCAN single point with Bader charges (64 atoms, 54 k-points, spin-polarised): 2.4 min on 16 vCPUs (AMD EPYC)."]}}